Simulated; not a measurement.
{"formula": "KCuUS4", "space_group": "P-1", "property": "refractive index and optical absorption", "method": {"name": "r²SCAN by independent particles, moved to HSE06's gap, without excitons, local fields, phonons or spin–orbit coupling", "program": "dft", "known_error": "We have no test on magnets, and in our tests on 54 other crystals with direct gaps over 1.2 eV, it missed the refractive index measured below the gap by 3% on average."}, "notes": ["Spin–orbit coupling, which is left out, splits a partly filled f shell, and may change the gap and this spectrum markedly.", "The onsets share the error of HSE06's gap. We have no test on such magnets, and in our tests on four magnetic dioxides of actinides HSE06 missed the measured gap by 0.3 eV on average.", "Coordinates of k are in the reciprocal axes of the conventional cell.", "The remaining notes are on the crystal's structure and ground state.", "A partly filled 5f shell has several states in r²SCAN, and a calculation can end in one that is up to 0.1 eV per atom above the lowest, with another gap and another ranking of the magnetic orders. An order of the 5f electrons can distort a crystal far more here than it really does: in our tests it strained a cubic one by 3.5%.", "The ground state's moments on uranium are the spins alone, without the orbital moments that spin–orbit coupling brings. The real moments on uranium, and their order, may be quite different, or they may vanish.", "r²SCAN puts the filled 5f levels of uranium too high and the empty ones too low, so the real gap may be much wider than r²SCAN's.", "With spin–orbit coupling a gap in r²SCAN is usually too narrow, so it needn't be nearer the real one than the gap without.", "r²SCAN can choose the wrong magnetic order, or give one to a crystal that really has none."], "caution": "The crystal's structure or ground state is in some doubt; see the notes after the results.", "structure": {"cell": {"a": 6.692, "b": 8.87, "c": 11.746, "alpha": 89.86, "beta": 84.03, "gamma": 70.47}, "sites": [["K", "2i", 0.2203, 0.0593, 0.1303], ["K", "2i", 0.2484, 0.042, 0.6127], ["Cu", "2i", 0.2019, 0.3543, 0.3717], ["Cu", "2i", 0.303, 0.3094, 0.8847], ["U", "2i", 0.1894, 0.5802, 0.1255], ["U", "2i", 0.2925, 0.5364, 0.6602], ["S", "2i", 0.0015, 0.3985, 0.6593], ["S", "2i", 0.0016, 0.7988, 0.6208], ["S", "2i", 0.0952, 0.5734, 0.8856], ["S", "2i", 0.1014, 0.1498, 0.8817], ["S", "2i", 0.4162, 0.7165, 0.246], ["S", "2i", 0.4659, 0.3234, 0.4782], ["S", "2i", 0.4782, 0.7053, 0.9736], ["S", "2i", 0.479, 0.3031, 0.2115]], "relaxed_in": "r²SCAN", "starting_structure": "a calculated one from the Alexandria database"}, "values": {"refractive_index_at_long_wavelengths": 2.88, "electronic_permittivity": 8.3, "refractive_index_at_589_nm": 3.35, "refractive_index_at_589_nm_by_polarisation": {"at 29° from b": 2.77, "at 10° from c": 3.56, "at 11° from a": 3.72}, "birefringence_at_long_wavelengths": 0.725, "birefringence_at_589_nm": 0.956, "abbe_number": null, "onset_of_direct_absorption_at_1_per_μm_eV": 1.53, "onset_above_band_gap_eV": 0.07, "onset_of_direct_absorption_at_10_per_μm_eV": 1.74, "direct_absorption_at_589_nm_per_μm": 20, "efficiency_of_an_ideal_solar_cell_0.5_μm_thick_by_direct_absorption_percent": 29.8}, "ground_state": {"method": "r²SCAN", "program": "dft", "energy_above_hull_meV_per_atom": 45, "magnetic_order": "ferrimagnetic", "kind_of_order_is_decided_in_this_method": false}, "notes_on_the_results": {"notes": ["Every transition is moved up by 0.88 eV, which makes the least direct gap 1.51 eV, as in HSE06. The band gap in HSE06 is 1.46 eV, and without a phonon or the flip of a spin nothing is absorbed between the two.", "The transition across r²SCAN's least direct gap, at a point near k = (0.17, −0.28, 0.04), is weak: its Kane energy 2|p|²/m is 0.02 eV, as a mean over polarisations. The first transition at that point whose mean Kane energy is 1 eV or more lies 2.87 eV higher.", "Some polarisation reaches 1 per μm at 1.51 eV, and at 1.68 eV all of them do, a spread of 0.16 eV. The first polarisation lies at 15° from c and the last nearly perpendicular to the ac plane, 90° apart.", "Up to 9 eV, the mean ε₂, smoothed by 0.1 eV, has peaks of 7.9 at 2.4 eV, 7.7 at 2.9 eV and 6.2 at 8.1 eV.", "Light of 589 nm lies above the direct gap, so the index there is the real part of a complex one, which we haven't tested and which can change fast with the wavelength. The mean index doesn't rise from 656 nm to 486, where it is 3.45 and 2.85, so it has no Abbe number.", "Sunlight (AM1.5G) offers 30.5 mA/cm² above the band gap of 1.46 eV, of which a film 500 nm thick on a mirror, with no reflection at its front, absorbs 27.9 by direct transitions. With only the radiative loss of a perfect absorber with that gap, a film's efficiency would be 29.8%. That is as uncertain as the absorption near the edge.", "The shift exceeds the gap that it corrects, so the strength of the absorption near the edge is uncertain. Where that absorption is strong, the index is uncertain too, even at long wavelengths. In a magnet one shift for all transitions is crude, and those within an ion's own shell, which colour many such crystals, are missing. Local fields, which are strong in a molecule or a molecular ion, would lower the index most along its bonds, and can halve the birefringence. With uranium, spin–orbit coupling could lower the edge by anything from almost nothing to about 1.2 eV, and no value from this spectrum is corrected for that. If p, d or f levels of uranium form a band edge, spin–orbit coupling mixes them, which can brighten a weak or forbidden transition, though not one that parity forbids, and can shrink the spread between polarisations. r²SCAN misplaces the f levels of uranium, so the transitions from or to them are unreliable.", "The remaining notes are on the crystal's structure and ground state.", "The crystal's relaxation began in space group P2_1/m with 14 atoms in the primitive cell, and didn't keep that symmetry.", "The magnetic order is undecided, since a start with parallel spins from this structure ends lower. Its opposed U moments are equal, as in an antiferromagnet, and it counts as ferrimagnetic only because no symmetry relates their sites.", "Against the structure on which the magnetic orders were first compared, the lowest one's relaxation strains the crystal by up to 5.8% and shifts atoms by up to 0.53 Å.", "Relaxed from the crystal's structure, a start with parallel spins ends as low or lower, so the magnetic order is in doubt.", "The ground state's band edges weren't searched for again with spin–orbit coupling, so its gap with that may be too wide."]}, "run_times": {"this_property": ["HSE06 single point with band energies, 2 runs (28 atoms, 12 k-points, bands at 13 k-points, spin-polarised): 33 to 36 min each on 32 vCPUs (Intel Xeon).", "PBEsol+U single point, 2 runs (28 atoms, 6 k-points, spin-polarised): 47 s to 10 min each on 4 vCPUs (Intel Xeon).", "PBEsol+U search for the lowest filling of the orbitals (28 atoms, 6 k-points, spin-polarised, light settings): 9.9 min on 4 vCPUs (Intel Xeon).", "r²SCAN single point with independent-particle optics, with its SCF unconverged, 2 runs (28 atoms, 72 k-points, spin-polarised): 10 min (1 k-point for the optics, 89 empty bands) and 14 min (169 empty bands) on 16 vCPUs (Intel Xeon).", "r²SCAN single point with independent-particle optics, 2 runs (28 atoms, 72 k-points, spin-polarised): 9.0 min (1 k-point for the optics, 89 empty bands) and 42 min (169 empty bands, k·p interpolation between the k-points) on 32 vCPUs (Intel Xeon).", "Together these used 72 vCPU-hours."]}}